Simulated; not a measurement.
{"formula": "Na5US5", "space_group": "C2/m", "property": "refractive index and optical absorption", "method": {"name": "r²SCAN by independent particles, moved to HSE06's gap, without excitons, local fields, phonons or spin–orbit coupling", "program": "dft", "known_error": "We have no test on magnets, and in our tests on 54 other crystals with direct gaps over 1.2 eV, it missed the refractive index measured below the gap by 3% on average."}, "notes": ["In a magnet one shift for all transitions is crude, and those within an ion's own shell, which colour many such crystals, are missing. With uranium, spin–orbit coupling could lower the edge by anything from almost nothing to about 1.2 eV, and no value from this spectrum is corrected for that. If p, d or f levels of uranium form a band edge, spin–orbit coupling mixes them, which can brighten a weak or forbidden transition, though not one that parity forbids. r²SCAN misplaces the f levels of uranium, so the transitions from or to them are unreliable.", "Spin–orbit coupling, which is left out, splits a partly filled f shell, and may change the gap and this spectrum markedly.", "The onsets share the error of HSE06's gap. We have no test on such magnets, and in our tests on four magnetic dioxides of actinides HSE06 missed the measured gap by 0.3 eV on average.", "The remaining notes are on the crystal's structure and ground state.", "A partly filled 5f shell has several states in r²SCAN, and a calculation can end in one that is up to 0.1 eV per atom above the lowest, with another gap and another ranking of the magnetic orders.", "The ground state's moments on uranium are the spins alone, without the orbital moments that spin–orbit coupling brings. The real moments on uranium, and their order, may be quite different, or they may vanish.", "r²SCAN puts the filled 5f levels of uranium too high and the empty ones too low, so the real gap may be much wider than r²SCAN's.", "With spin–orbit coupling a gap in r²SCAN is usually too narrow, so it needn't be nearer the real one than the gap without.", "r²SCAN can choose the wrong magnetic order, or give one to a crystal that really has none."], "values": {"refractive_index_at_long_wavelengths": 2.06, "electronic_permittivity": 4.26, "refractive_index_at_589_nm": 2.19, "refractive_index_at_589_nm_by_polarisation": {"at 6° from a": 2.17, "nearly perpendicular to the ab plane": 2.2, "at 3° from b": 2.21}, "birefringence_at_long_wavelengths": 0.016, "birefringence_at_589_nm": 0.033, "abbe_number": null, "onset_of_direct_absorption_at_1_per_μm_eV": 3.11, "onset_above_band_gap_eV": 0.44, "onset_of_direct_absorption_at_10_per_μm_eV": 3.21, "direct_absorption_at_589_nm_per_μm": 0, "efficiency_of_an_ideal_solar_cell_0.5_μm_thick_by_direct_absorption_percent": 3.1}, "structure": {"cell": {"a": 13.132, "b": 5.465, "c": 7.865, "beta": 108.4}, "sites": [["Na", "2a", 0, 0, 0], ["Na", "4i", 0.3061, 0, 0.1747], ["Na", "4i", 0.3177, 0, 0.6403], ["U", "2c", 0, 0, 0.5], ["S", "2d", 0, 0.5, 0.5], ["S", "4i", 0.142, 0, 0.3324], ["S", "4i", 0.1525, 0, 0.8107]], "relaxed_in": "r²SCAN", "starting_structure": "a calculated one from the Open Quantum Materials Database"}, "ground_state": {"method": "r²SCAN", "program": "dft", "energy_above_hull_meV_per_atom": 11, "magnetic_order": "antiferromagnetic"}, "notes_on_the_results": {"notes": ["Every transition is moved up by 1.27 eV, which makes the least direct gap 2.67 eV, as in HSE06. That is also its band gap.", "The transition across r²SCAN's least direct gap is forbidden or nearly so: its Kane energy 2|p|²/m is under 0.01 eV. The first transition at that point whose mean Kane energy is 1 eV or more lies 2.48 eV higher.", "Direct absorption that is under 1 per μm, but can still matter in a thick piece, begins at the least direct gap of 2.67 eV.", "The polarisations' onsets lie close together: their spread, from where one reaches 1 per μm to where all do, is 0.05 eV.", "Up to 10 eV, the mean ε₂, smoothed by 0.1 eV, has peaks of 3.3 at 3.7 eV, 2.8 at 4.3 eV and 4.9 at 6.2 eV.", "The mean index rises by 0.1265 from 656 to 486 nm, for an Abbe number of 9.4, which doesn't count, since the crystal absorbs at or near those wavelengths.", "Sunlight (AM1.5G) offers 4.3 mA/cm² above the band gap of 2.67 eV, of which a film 500 nm thick on a mirror, with no reflection at its front, absorbs 1.4. With only the radiative loss of a perfect absorber with that gap, a film's efficiency would be 3.1%."]}, "run_times": {"this_property": ["HSE06 single point with band energies, 2 runs (22 atoms, 18 k-points, bands at 6 k-points, spin-polarised): 4.8 to 7.0 min each on 32 vCPUs (AMD EPYC).", "PBEsol+U single point, 2 runs (22 atoms, 8 k-points, spin-polarised): 26 to 64 s each on 4 vCPUs (Intel Xeon).", "PBEsol+U single point (22 atoms, 8 k-points, spin-polarised): 46 s on 16 vCPUs (AMD EPYC).", "PBEsol+U search for the lowest filling of the orbitals (22 atoms, 8 k-points, spin-polarised, light settings): 1.9 min on 4 vCPUs (Intel Xeon).", "r²SCAN single point with independent-particle optics, 2 runs (22 atoms, 90 k-points, spin-polarised): 2.6 min (1 k-point for the optics, 57 empty bands) and 25 min (122 empty bands, k·p interpolation between the k-points) on 16 vCPUs.", "Together these used 14 vCPU-hours."]}}